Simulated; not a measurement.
{"formula": "Tl4Ta2S11", "space_group": "P-1", "property": "relaxed structure and ground state", "method": {"name": "PBEsol", "program": "VASP 6.6.1", "in_general": "The crystal is relaxed with density functional theory in VASP, a plane-wave PAW code, using PBEsol, a GGA functional, with spin. DFT starts from a learned potential's guess (PET-MAD or PET-OMat) where that lies near the starting structure, and from the starting structure too where the guess goes far. A few collinear magnetic orders are tried wherever a moment survives, and the relaxation keeps the starting symmetry unless such an order lowers it. All this is at 0 K, for perfectly ordered crystals, without zero-point energy, spin–orbit coupling, a Hubbard U or long-range dispersion forces. VASP gives the energies, forces and stresses, and our own optimiser moves the atoms and the cell, with the stress corrected for the finite cutoff.", "caveats": ["Spin–orbit coupling, which is left out, may narrow this gap. In our tests on 202 insulators with thallium, pooled over methods from PBE and r²SCAN to hybrids and G₀W₀, it took 0.15 eV off the gap in the median, and up to 1.0."]}, "structure": {"cell": {"a": 7.678, "b": 8.835, "c": 13.168, "alpha": 73.09, "beta": 88.91, "gamma": 85.88}, "sites": [["Tl", "2i", 0.0075, 0.2732, 0.3856], ["Tl", "2i", 0.257, 0.5871, 0.9171], ["Tl", "2i", 0.2852, 0.0239, 0.9294], ["Tl", "2i", 0.4402, 0.2411, 0.5182], ["Ta", "2i", 0.167, 0.887, 0.311], ["Ta", "2i", 0.3809, 0.6327, 0.1988], ["S", "2i", 0.0296, 0.3211, 0.6165], ["S", "2i", 0.0911, 0.9306, 0.7504], ["S", "2i", 0.1007, 0.5641, 0.1519], ["S", "2i", 0.1093, 0.8067, 0.1321], ["S", "2i", 0.1414, 0.1352, 0.169], ["S", "2i", 0.2291, 0.9578, 0.4601], ["S", "2i", 0.2322, 0.5973, 0.3897], ["S", "2i", 0.3844, 0.5179, 0.6846], ["S", "2i", 0.453, 0.3479, 0.2546], ["S", "2i", 0.4715, 0.8644, 0.2507], ["S", "2i", 0.4816, 0.294, 0.9642]], "relaxed_in": "PBEsol", "starting_structure": "a measured one from the Crystallography Open Database", "before_relaxation": {"space_group": "P-1", "cell": {"a": 7.837, "b": 8.902, "c": 13.176, "alpha": 72.69, "beta": 88.74, "gamma": 85.67}, "sites": [["Tl", "2i", 0.0016, 0.2809, 0.382], ["Tl", "2i", 0.249, 0.5836, 0.9148], ["Tl", "2i", 0.2805, 0.0342, 0.9317], ["Tl", "2i", 0.4362, 0.2377, 0.5264], ["Ta", "2i", 0.1626, 0.8912, 0.3095], ["Ta", "2i", 0.3792, 0.6347, 0.1955], ["S", "2i", 0.027, 0.3195, 0.6167], ["S", "2i", 0.0966, 0.9327, 0.7501], ["S", "2i", 0.104, 0.5601, 0.1519], ["S", "2i", 0.107, 0.8018, 0.13], ["S", "2i", 0.1286, 0.1423, 0.1677], ["S", "2i", 0.2274, 0.9607, 0.4554], ["S", "2i", 0.2299, 0.5995, 0.3903], ["S", "2i", 0.3858, 0.5087, 0.6865], ["S", "2i", 0.4588, 0.3504, 0.2578], ["S", "2i", 0.4595, 0.8722, 0.243], ["S", "2i", 0.4888, 0.2976, 0.967]]}}, "values": {"volume_Å3_per_atom": 25.07, "density_g_per_cm3": 5.97, "formation_energy_eV_per_atom": -0.566, "band_gap_eV": 1.3, "least_direct_gap_eV": 1.35, "magnetic_order": "none"}, "measured": ["Measured at an unlisted temperature: a = 7.837 Å, b = 8.902 Å, c = 13.176 Å, α = 72.69°, β = 88.74° and γ = 85.67° (Teske and Bensch, Zeitschrift für anorganische und allgemeine Chemie 627, 385, 2001; COD 1535383). The relaxed volume is 2.6% smaller. In the measured cell, the relaxed fractional coordinates put every atom within 0.14 Å of its measured place."], "notes_on_the_results": {"notes": ["Relaxed Tl₄Ta₂S₁₁: space group P-1, 34 atoms in the primitive cell, 25.07 Å³ per atom, 5.97 g/cm³", "Neighbours: Tl1 has 9 S at 3.02 to 3.57 Å and 1 Tl at 3.74 Å [2 more S at 3.81 to 3.86 Å]. Tl2 has 7 S at 2.92 to 3.40 Å [1 more S at 3.75 Å]. Tl3 has 6 S at 2.97 to 3.29 Å and 1 Tl at 3.75 Å [1 more S at 3.69 Å]. Tl4 has 9 S at 2.95 to 3.73 Å, 1 Ta at 3.70 Å and 1 Tl at 3.74 Å [1 more S at 4.46 Å]. Ta1 and Ta2 have 7 S at 2.29 to 2.70 Å [distorted TaS₇ pentagonal bipyramid]. S1, S2, S3 and S8 have 1 S at 2.08 to 2.10 Å, 1 Ta at 2.42 to 2.45 Å (S–S–Ta 64 to 67°) and 3 Tl at 3.02 to 3.57 Å. S4 has 1 S at 2.09 Å, 2 Ta at 2.51 and 2.70 Å and 2 Tl at 3.14 and 3.29 Å. S5 has 1 S at 2.09 Å, 1 Ta at 2.43 Å (S–S–Ta 65°) and 1 Tl at 3.52 Å. S6 and S11 have 1 Ta at 2.29 to 2.31 Å and 4 Tl at 2.92 to 3.35 Å. S7 has 1 S at 2.08 Å, 2 Ta at 2.48 and 2.68 Å and 3 Tl (1 at 3.39, 1 at 3.41 and 1 at 3.46 Å). S9 has 1 S at 2.10 Å, 1 Ta at 2.43 Å (S–S–Ta 65°) and 2 Tl at 3.10 and 3.32 Å. S10 has 2 Ta at 2.47 and 2.48 Å (85° apart) and 2 Tl at 2.97 and 2.99 Å. The shortest Ta–Ta distance is 3.35 Å.", "Formation energy: −0.566 eV per atom, from hcp Tl (space group P6_3/mmc), bcc Ta (space group Im-3m) and orthorhombic S₈ (space group Fddd).", "Magnetism: no moments survive from a start with parallel spins.", "Band gap (PBEsol): 1.30 eV, indirect, from a point near k = (−0.14, 0.23, 0.07) to a point near k = (−0.23, 0.43, 0.51). At their nearest, the two edges' k-points lie 0.24 Å⁻¹ apart. The least direct gap is 1.35 eV, at a point near k = (−0.17, 0.37, 0.39). Spin–orbit coupling, which is left out, may narrow this gap. In our tests on 202 insulators with thallium, pooled over methods from PBE and r²SCAN to hybrids and G₀W₀, it took 0.15 eV off the gap in the median, and up to 1.0. Here k is in the reciprocal axes of the conventional cell."]}, "run_times": {"this_calculation": ["The learned potential PET-MAD, first guess at the structure, which DFT may not use (34 atoms): 15 s on 4 vCPUs (Intel Xeon).", "VASP, PBEsol single point (34 atoms, 8 k-points, spin-polarised, light settings): 4.3 min on 32 vCPUs (AMD EPYC).", "The learned potential PET-OMat, finite-difference Hessian to precondition DFT's relaxation, 2 runs (34 atoms): 12 to 17 s each on 4 vCPUs (Intel Xeon).", "VASP, PBEsol relaxation, 2 runs (34 atoms): 14 min (24 k-points, 3 steps) and 15 min (8 k-points, 7 steps) on 32 vCPUs.", "VASP, PBEsol single point with band energies (34 atoms, 18 k-points, bands at 174 k-points): 27 min on 32 vCPUs (Intel Xeon).", "Together these used 32 vCPU-hours."]}}